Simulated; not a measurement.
{"formula": "BaAg2(CO3)2", "space_group": "P-3", "property": "band gap", "method": {"name": "HSE06, without phonons or spin–orbit coupling, but for the values that name the coupling", "program": "dft", "known_error": "In our tests on crystals other than halides to which it gave 4 to 6 eV, HSE06 missed 14 measured band gaps by 0.4 eV on average, nearly always too narrow, and 28 edges of absorption by as much, either way."}, "structure": {"cell": {"a": 5.559, "c": 6.161}, "sites": [["Ag", "2d", "1/3", "2/3", 0.2919], ["Ba", "1a", 0, 0, 0], ["C", "2d", "1/3", "2/3", 0.7444], ["O", "6g", 0.1117, 0.4261, 0.7451]], "relaxed_in": "r²SCAN+rVV10", "starting_structure": "a calculated one from the Alexandria database"}, "values": {"band_gap_eV": 4.09, "gap_type": "indirect", "valence_top_at": "L", "conduction_bottom_at": "Γ", "least_direct_gap_eV": 4.78, "least_direct_gap_at": "Γ", "band_gap_with_spin_orbit_eV": 4.06}, "ground_state": {"method": "r²SCAN+rVV10", "program": "dft", "energy_above_hull_meV_per_atom": 121, "band_gap_eV": 2.74, "magnetic_order": "none"}, "notes_on_the_results": {"notes": ["The gap with spin–orbit coupling is HSE06's, less the 0.03 eV that the coupling takes from the gap in r²SCAN on this structure."]}, "run_times": {"this_property": ["HSE06 single point (11 atoms, 4×4×4 k-mesh): 12 s on 16 vCPUs (AMD EPYC).", "r²SCAN single point, 2 runs (11 atoms): 6 s (4×4×4 k-mesh) and 13 s (294 k-points) on 4 vCPUs (AMD EPYC).", "r²SCAN single point with band energies, 2 runs (11 atoms, 4×4×4 k-mesh): 10 s (bands at 25 k-points) and 18 s (bands at 89 k-points) on 4 vCPUs (AMD EPYC).", "r²SCAN+SOC single point with band energies (11 atoms, 4×4×4 k-mesh, with a search for the band edges over many further k-points): 7 s on 16 vCPUs (AMD EPYC).", "Together these used 8.2 vCPU-minutes.", "Of these, the runs added for a study of the band edges with spin–orbit coupling (methods run: r²SCAN, r²SCAN+SOC) used 5.0 vCPU-minutes.", "A calculation may also rest on runs that weren't added for it."]}}